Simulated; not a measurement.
{"formula": "Cs3Rb2InBr6", "space_group": "C2/m", "property": "refractive index and optical absorption", "method": {"name": "r²SCAN+rVV10 by independent particles, moved to HSE06's gap, without excitons, local fields, phonons or spin–orbit coupling", "program": "dft", "known_error": "In our tests on 54 crystals with direct gaps over 1.2 eV, it missed the refractive index measured below the gap by 3% on average, while Abbe numbers were about a quarter too high, and absorption near the edge was often only half the measured."}, "notes": ["The onsets share the error of HSE06's gap. In our tests on 31 oxides and halides of Zn, Cd, Ga, In, Ge, Sn or Sb, HSE06's gap was nearly always narrower than the measured one, by 0.55 eV on average.", "Coordinates of k are in the reciprocal axes of the conventional cell.", "The remaining notes are on the crystal's structure and ground state.", "The gap of a halide in r²SCAN+rVV10 is typically 25 to 35% too narrow, by our tests."], "values": {"refractive_index_at_long_wavelengths": 1.72, "electronic_permittivity": 2.97, "refractive_index_at_589_nm": 1.77, "birefringence_at_long_wavelengths": 0.005, "birefringence_at_589_nm": 0.005, "abbe_number": 23, "onset_of_direct_absorption_at_1_per_μm_eV": 4.08, "onset_above_band_gap_eV": 0.17, "onset_of_direct_absorption_at_10_per_μm_eV": 4.63, "direct_absorption_at_589_nm_per_μm": 0, "efficiency_of_an_ideal_solar_cell_0.5_μm_thick_by_direct_absorption_percent": 0.0}, "structure": {"cell": {"a": 21.533, "b": 4.932, "c": 9.887, "beta": 103.56}, "sites": [["Cs", "2a", 0, 0, 0], ["Cs", "4i", 0.3333, 0, 0.6638], ["Rb", "4i", 0.3344, 0, 0.1671], ["In", "2c", 0, 0, 0.5], ["Br", "4i", 0.1601, 0, 0.5921], ["Br", "4i", 0.1704, 0, 0.076], ["Br", "4i", 0.497, 0, 0.2658]], "relaxed_in": "r²SCAN+rVV10", "starting_structure": "a calculated one from the Alexandria database"}, "ground_state": {"method": "r²SCAN+rVV10", "program": "dft", "energy_above_hull_meV_per_atom": 48, "magnetic_order": "none"}, "notes_on_the_results": {"notes": ["Every transition is moved up by 0.55 eV, which makes the least direct gap 4.08 eV, as in HSE06. The band gap in HSE06 is 3.91 eV, and without phonons nothing is absorbed between the two.", "The transition across r²SCAN+rVV10's least direct gap, at the zone-boundary point k = (1, 0, −0.5), is allowed: its Kane energy 2|p|²/m is 1.27 eV, as a mean over polarisations.", "Some polarisation reaches 1 per μm at 4.08 eV, and at 4.54 eV all of them do, a spread of 0.47 eV. The first polarisation lies at 4° from c and the last at 32° from a, 76° apart.", "Up to 11 eV, the mean ε₂, smoothed by 0.1 eV, has peaks of 2.5 at 4.8 eV, 4.0 at 6.3 eV, 2.4 at 8.3 eV and 3.4 at 9.7 eV."]}, "run_times": {"this_property": ["HSE06 single point with band energies (12 atoms, 15 k-points, bands at 6 k-points): 20 s on 16 vCPUs (Intel Xeon).", "r²SCAN+rVV10 single point with independent-particle optics (12 atoms, 36 k-points, 135 bands, k·p interpolation between the k-points): 81 s on 4 vCPUs (Intel Xeon).", "r²SCAN+rVV10 single point with independent-particle optics (12 atoms, 36 k-points, 1 k-point for the optics, 39 empty bands): 52 s on 4 vCPUs (Intel Xeon).", "Together these used 14 vCPU-minutes."]}}